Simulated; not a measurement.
{"subject": "A step of wet etching: the Si–Br bond of SiH₂(SiH₃)–Br, attacked in water by water, with 3 further water molecules", "context": "The cluster is a free molecule that stands for one site of silicon after a halogen's etch, with no lattice to hold it. The etchant is met in rinses and every aqueous bath. Clusters and etchants are crossed systematically, so this needn't be a workable etch, and one step's rate isn't a film's etch rate.", "cluster_smiles": "[SiH3][SiH2:1][Br:2]", "etchant_smiles": "[OH2:3]", "numbered_atoms": "1 is the centre, 2 leaves it, and 3 or an atom like it attacks. Protons on N, O, S and halogens are free to move, so the names are of the starting forms.", "total_charge": 0, "method": {"search": "A learned potential (OrbMol-v2), with a correction for the solvent that we fitted to DFT, searched at random for the complexes, intermediates and saddles, with protons passing directly or by way of the other molecules. It kept only paths on which the named etchant breaks the named bond, though a water may bind the centre too, and which leave the cluster's other bonds whole. So an attack by another of the molecules, on another bond or on a capping group may be faster. Most of that search ran on a quicker network that we taught to copy the potential, which then refined the lowest. All structures are closed shells, so no path by way of radicals, or of the solid's own electrons and holes, was searched.", "structures_and_vibrations": "B3LYP-D4 in PySCF, in a C-PCM continuum of water with SMD's radii (but at least 2 Å for metals), then converged the lowest candidates, followed each saddle downhill to both its ends by relaxations in short steps, and gave the vibrations, by differences of its forces. Its basis is def2-SVP on H to F, and def2-TZVP on heavier atoms without the main groups' f functions, with diffuse functions on N, chalcogens and halogens. Every structure, vibration and energy here is from DFT or beyond. ", "energies": "Final energies are single points by PySCF, in the def2-TZVPD basis with density fitting, in SMD's continuum of water at 25 °C, with SMD18's radii for Br and I and at least 2 Å for each metal. Elements past Kr have def2's scalar-relativistic core potentials, and there is no other relativity, no spin–orbit coupling and no counterpoise correction. The second continuum is C-PCM, with 1.2 times the van der Waals radii (1.32 Å for H, and at least 2.4 Å for metals) and no surface tensions. The values in a vacuum are on the same structures. There most ions with two or more negative charges don't bind their last electrons, which only the basis holds in. CCSD(T) is a composite estimate of its basis limit in a vacuum, with ωB97M-V's solvation energy added: Hartree–Fock in quadruple zeta, MP2's correlation extrapolated from triple and quadruple zeta (both by PySCF), and Psi4's DLPNO-CCSD(T) less its local MP2 in triple zeta, with its normal cut-offs, but for a tight one on pairs and looser ones on triples. The bases are jun-cc-pV(n+d)Z for H, B to F and Al to Cl, cc-pwCVnZ for the d block, and aug-cc-pwCVnZ less its highest diffuse shell for the heavier p block, with core potentials from Cu on. The d block's outer cores and the heavier p block's d shells are correlated, and other cores are frozen. On 14 small reactions of ours, the local approximation was 0.014 eV (0.6% of their mean size) from canonical CCSD(T) on average, and at most 0.04 eV (3%), and bound every complex a little too weakly.", "charges_and_bond_orders": "Charges, Wiberg's bond orders (both in intrinsic atomic orbitals) and frontier levels are ωB97M-V's in SMD. Atoms are numbered by their lines in that point's own structure, and angles are in degrees.", "free_energies": "A free energy adds to each method's energy the zero-point and thermal terms of a rigid rotor and harmonic oscillator, with Grimme's free-rotor entropy for soft modes, at 1 mol/L. Each state is the lowest arrangement that was found for it, with no symmetry number or entropy of conformers, so values are for one bond. Changes of conformer and of hydrogen bonds, the moves of protons away from an intermediate's centre or within the reactants' and products' complexes, and a metal's uptake of water are all taken to be fast.", "barriers_and_rates": "The barrier is the largest rise in free energy along the path, from the separate reactants, their complex, or any intermediate that is reached before that rise's top. B3LYP-D4, with estimated thermal terms, judges which minima off the path are so reached. But where such a minimum seemed deep enough to raise the barrier, and its way in lay within about 30 kJ/mol of that top, ωB97M-V at 25 °C settles it for all methods. Every method's barrier is along the path that is lowest by ωB97M-V, which needn't be its own lowest. Rates are Eyring's, with no tunnelling or recrossing. The continuum is that of pure water at 25 °C at every temperature, which is a rough stand-in for a hot or concentrated bath, and its own entropy is counted in the energy. Bringing molecules together costs a gas's entropy here, so a barrier from the separate reactants probably grows too fast with temperature, by roughly 15 kJ/mol in 100 K, and these rates give no reliable activation energy."}, "known_errors": "These calculations missed their check against measurements, in every method. On 31 measured rates of molecules in water, ωB97M-V's barriers are 13 kJ/mol (17%) off on average, which is over a hundredfold in rate. It orders 49 of 53 clearly different pairs of molecules' rates rightly, but its differences are about as far off as the measured ones are large. Against 19 etch rates of Si, Ge and their compounds, each taken as one site's barrier, it's 27 kJ/mol (30%) off, and orders only 16 of 21 clear pairs rightly, so it doesn't predict selectivities. Its 22 activation energies are 30 kJ/mol (51%) too low on average. No molecule tested an oxidation, fluoride's attack on Si, or any bond of Si or Ge but Si–O, and nothing tested HfO₂, ZrO₂, a low-k film or any III–V compound but AlN. In our own tests, three new searches in place of the one, with an earlier and less thorough way of following them up, moved 102 barriers by 4 kJ/mol (6%) on average, 13 of them by over 10, and by at most 26. Converging and vibrating the structures again in a triple-zeta basis on every atom moved 21 smaller cases' barriers by 1.2 kJ/mol (1.4%) on average, and by at most 4. The forces leave out the grid's response. Adding it, on a finer grid, moved 34 structures' free energies by 0.3 kJ/mol on average (0.4% of a typical barrier), and by at most 3.", "separate_reactants": {"about": "The zero of every level is the cluster alone at 1 mol/L, and the etchant together with its waters at 13.8 mol/L, which is pure water's 55.3 shared among such clusters, each in the continuum.", "cluster": {"centre": "Si2", "centre's_charge": 0.54, "centre's_neighbours": [{"atoms": "Si2–Br3", "group": "Br, which leaves", "length_ang": 2.28, "bond_order": 0.89, "charge": -0.33, "hydrogen_bonds_accepted": 0}, {"atoms": "Si2–Si1", "group": "SiH₃", "length_ang": 2.344, "bond_order": 0.98, "charge": 0.41, "angle_from_the_leaving_atom": 107}, {"atoms": "Si2–H7", "group": "H", "length_ang": 1.482, "bond_order": 0.94, "charge": -0.12, "angle_from_the_leaving_atom": 106}, {"atoms": "Si2–H8", "group": "H", "length_ang": 1.481, "bond_order": 0.94, "charge": -0.12, "angle_from_the_leaving_atom": 106}], "highest_filled_eV": -9.959, "lowest_empty_eV": 0.653}, "etchant_with_its_waters": {"molecules": "4 H₂O", "highest_filled_eV": -11.552}}, "mechanism": "associative: the centre takes a new group, and the bond breaks afterwards", "lowest_path_found": [{"point": "the reactants' complex", "molecules": "Si₂H₅Br + 4 H₂O", "free_energy_at_25_C_kJ_per_mol": {"ωB97M-V": 23.9, "PBE0-D3(BJ)": 22.9, "r²SCAN-D4": 23.2, "LC-ωPBE-D3(BJ)": 22.6, "CCSD(T)": 26.3, "ωB97M-V in C-PCM": 28.2}, "energy_without_thermal_terms_by_ωB97M-V_kJ_per_mol": -17.2, "centre": "Si2", "centre's_charge": 0.53, "centre's_neighbours": [{"atoms": "Si2–Br3", "group": "Br, which leaves", "length_ang": 2.283, "bond_order": 0.89, "charge": -0.33, "hydrogen_bonds_accepted": 0}, {"atoms": "Si2–Si1", "group": "SiH₃", "length_ang": 2.344, "bond_order": 0.98, "charge": 0.4, "angle_from_the_leaving_atom": 107}, {"atoms": "Si2–H11", "group": "H", "length_ang": 1.477, "bond_order": 0.93, "charge": -0.12, "angle_from_the_leaving_atom": 106}, {"atoms": "Si2–H12", "group": "H", "length_ang": 1.482, "bond_order": 0.94, "charge": -0.12, "angle_from_the_leaving_atom": 106}]}, {"point": "held point 1", "what": "No lower saddle was found for this part, in which Si2–O6 forms. In its place this is the structure relaxed with Si2–O6 held apart, from which DFT falls to the bonded side when it's let go.", "force_left_on_that_bond_eV_per_ang": 0.05, "free_energy_at_25_C_kJ_per_mol": {"ωB97M-V": 24.5, "PBE0-D3(BJ)": 24.9, "r²SCAN-D4": 24.1, "LC-ωPBE-D3(BJ)": 24.5, "CCSD(T)": 26.9, "ωB97M-V in C-PCM": 27.5}, "energy_without_thermal_terms_by_ωB97M-V_kJ_per_mol": -17.1, "centre": "Si2", "centre's_charge": 0.53, "centre's_neighbours": [{"atoms": "Si2–Br3", "group": "Br, which leaves", "length_ang": 2.291, "bond_order": 0.87, "charge": -0.34, "hydrogen_bonds_accepted": 0}, {"atoms": "Si2–Si1", "group": "SiH₃", "length_ang": 2.346, "bond_order": 0.99, "charge": 0.4, "angle_from_the_leaving_atom": 106}, {"atoms": "Si2–O6", "group": "OH₂", "length_ang": 3.368, "bond_order": 0, "charge": -0.78, "hydrogen_bonds_accepted": 1, "angle_from_the_leaving_atom": 173}, {"atoms": "Si2–H11", "group": "H", "length_ang": 1.48, "bond_order": 0.94, "charge": -0.12, "angle_from_the_leaving_atom": 105}, {"atoms": "Si2–H12", "group": "H", "length_ang": 1.478, "bond_order": 0.94, "charge": -0.12, "angle_from_the_leaving_atom": 105}]}, {"point": "intermediate 1", "what": "an adduct", "molecules": "Si₂H₇OBr + 3 H₂O", "free_energy_at_25_C_kJ_per_mol": {"ωB97M-V": 8.4, "PBE0-D3(BJ)": 9.6, "r²SCAN-D4": 7.5, "LC-ωPBE-D3(BJ)": 12.1, "CCSD(T)": 17.0, "ωB97M-V in C-PCM": 4.9}, "energy_without_thermal_terms_by_ωB97M-V_kJ_per_mol": -41.9, "centre": "Si2", "centre's_charge": 0.69, "centre's_neighbours": [{"atoms": "Si2–Br3", "group": "Br, which leaves", "length_ang": 2.741, "bond_order": 0.38, "charge": -0.69, "hydrogen_bonds_accepted": 0}, {"atoms": "Si2–Si1", "group": "SiH₃", "length_ang": 2.34, "bond_order": 0.98, "charge": 0.37, "angle_from_the_leaving_atom": 84}, {"atoms": "Si2–O7", "group": "OH₂", "length_ang": 1.858, "bond_order": 0.44, "charge": -0.73, "hydrogen_bonds_accepted": 0, "angle_from_the_leaving_atom": 176}, {"atoms": "Si2–H11", "group": "H", "length_ang": 1.473, "bond_order": 0.94, "charge": -0.14, "angle_from_the_leaving_atom": 85}, {"atoms": "Si2–H12", "group": "H", "length_ang": 1.473, "bond_order": 0.94, "charge": -0.14, "angle_from_the_leaving_atom": 85}]}, {"point": "saddle 1", "what": "Between the two ends of its descents, Si2–Br3 breaks and H16 moves from O5 to O4.", "unstable_mode_per_cm": "429i", "that_mode_mostly_changes": ["O4–H16", "O5–H16"], "free_energy_at_25_C_kJ_per_mol": {"ωB97M-V": 8.2, "PBE0-D3(BJ)": 7.0, "r²SCAN-D4": 3.2, "LC-ωPBE-D3(BJ)": 8.0, "CCSD(T)": 23.0, "ωB97M-V in C-PCM": 7.6}, "energy_without_thermal_terms_by_ωB97M-V_kJ_per_mol": -35.4, "note": "By ωB97M-V, with the thermal terms, it lies under a neighbouring minimum, and so is no barrier from that side.", "centre": "Si2", "centre's_charge": 0.72, "centre's_neighbours": [{"atoms": "Si2–Br3", "group": "Br, which leaves", "length_ang": 2.887, "bond_order": 0.28, "charge": -0.7, "hydrogen_bonds_accepted": 1}, {"atoms": "Si2–Si1", "group": "SiH₃", "length_ang": 2.341, "bond_order": 0.99, "charge": 0.37, "angle_from_the_leaving_atom": 81}, {"atoms": "Si2–O5", "group": "OH₂", "length_ang": 1.807, "bond_order": 0.5, "charge": -0.76, "hydrogen_bonds_accepted": 0, "angle_from_the_leaving_atom": 174}, {"atoms": "Si2–H11", "group": "H", "length_ang": 1.47, "bond_order": 0.94, "charge": -0.14, "angle_from_the_leaving_atom": 80}, {"atoms": "Si2–H12", "group": "H", "length_ang": 1.474, "bond_order": 0.94, "charge": -0.13, "angle_from_the_leaving_atom": 84}], "other_changing_bonds": [{"atoms": "O4–H16", "length_ang": 1.253, "bond_order": 0.38}, {"atoms": "O5–H16", "length_ang": 1.166, "bond_order": 0.46}]}, {"point": "the products' complex", "molecules": "Si₂H₆O + Br⁻ + H₃O⁺ + 2 H₂O", "free_energy_at_25_C_kJ_per_mol": {"ωB97M-V": -11.2, "PBE0-D3(BJ)": -15.7, "r²SCAN-D4": -20.1, "LC-ωPBE-D3(BJ)": -10.1, "CCSD(T)": -2.6, "ωB97M-V in C-PCM": -10.4}, "energy_without_thermal_terms_by_ωB97M-V_kJ_per_mol": -57.0, "centre": "Si2", "centre's_charge": 0.85, "centre's_neighbours": [{"atoms": "Si2–Br3", "group": "Br, which leaves", "length_ang": 4.129, "bond_order": 0, "charge": -0.8, "hydrogen_bonds_accepted": 2}, {"atoms": "Si2–Si1", "group": "SiH₃", "length_ang": 2.352, "bond_order": 0.97, "charge": 0.35}, {"atoms": "Si2–O4", "group": "OH", "length_ang": 1.679, "bond_order": 0.71, "charge": -0.87, "hydrogen_bonds_accepted": 1}, {"atoms": "Si2–H11", "group": "H", "length_ang": 1.483, "bond_order": 0.93, "charge": -0.15}, {"atoms": "Si2–H12", "group": "H", "length_ang": 1.486, "bond_order": 0.92, "charge": -0.16}]}], "barrier": {"at_25_C_kJ_per_mol": {"ωB97M-V": 24.5, "PBE0-D3(BJ)": 24.9, "r²SCAN-D4": 24.1, "LC-ωPBE-D3(BJ)": 24.5, "CCSD(T)": 26.9, "ωB97M-V in C-PCM": 28.2}, "range_over_the_methods_kJ_per_mol": 4.1, "that_range_as_percent_of_ωB97M-V's_barrier": 17, "by_ωB97M-V_it_runs": "from the separate reactants to held point 1", "its_parts_by_ωB97M-V_kJ_per_mol": {"energy_in_a_vacuum": -17.8, "the_continuum": 0.8, "zero_point_energy": 3.1, "thermal_enthalpy": 2.9, "minus_T_times_entropy": 35.5}, "the_same_rise_by_the_structures'_B3LYP-D4_kJ_per_mol": 27.8}, "rates": [{"celsius": 25, "barrier_by_ωB97M-V_kJ_per_mol": 24.5, "log10_of_the_rate_per_second_in_pure_water": {"ωB97M-V": 8.5, "PBE0-D3(BJ)": 8.4, "r²SCAN-D4": 8.6, "LC-ωPBE-D3(BJ)": 8.5, "CCSD(T)": 8.1, "ωB97M-V in C-PCM": 7.9}}, {"celsius": 80, "barrier_by_ωB97M-V_kJ_per_mol": 32.1, "log10_of_the_rate_per_second_in_pure_water": {"ωB97M-V": 8.1, "PBE0-D3(BJ)": 8.1, "r²SCAN-D4": 8.2, "LC-ωPBE-D3(BJ)": 8.1, "CCSD(T)": 7.8, "ωB97M-V in C-PCM": 7.7}}, {"celsius": 160, "barrier_by_ωB97M-V_kJ_per_mol": 43.1, "log10_of_the_rate_per_second_in_pure_water": {"ωB97M-V": 7.8, "PBE0-D3(BJ)": 7.7, "r²SCAN-D4": 7.8, "LC-ωPBE-D3(BJ)": 7.8, "CCSD(T)": 7.5, "ωB97M-V in C-PCM": 7.4}}], "net_reaction": {"about": "That bond's reaction with the neutral reagent, between separate molecules in the continuum with no explicit water, each at 1 mol/L but for water, which is pure. Against eight measured equilibria, ωB97M-V's net reactions are 28 kJ/mol (109%) too favourable for the four in which HF replaces a borate's OH, and 6 (47%) off on average for the rest.", "smiles": "O + [SiH3][SiH2]Br >> Br + O[SiH2][SiH3]", "free_energy_at_25_C_kJ_per_mol": {"ωB97M-V": 11.7, "PBE0-D3(BJ)": 19.7, "r²SCAN-D4": 11.9, "LC-ωPBE-D3(BJ)": 14.2, "CCSD(T)": 14.3, "ωB97M-V in C-PCM": 5.1}, "energy_without_thermal_terms_by_ωB97M-V_kJ_per_mol": 27.1}, "starts_in_the_search": 11676, "doubts": ["Some of these results are doubtful; see the notes after them."], "series": ["Si–Br, with H or SiH₃ on the centre, in which what changes is the number of SiH₃ groups on the centre", "SiH₂(SiH₃)–Br with each etchant"], "structures_ang": {"the separate cluster": ["Si 1.222 0.117 -0.001", "Si -1.102 -0.090 0.229", "Br -1.976 -0.314 -1.864", "H 1.846 0.265 1.340", "H 1.752 -1.099 -0.667", "H 1.522 1.313 -0.827", "H -1.748 1.109 0.814", "H -1.514 -1.301 0.976"], "the reactants' complex": ["Si 2.439 -1.072 1.044", "Si 0.982 0.601 1.800", "Br 1.739 2.586 0.967", "O 0.294 0.252 -2.176", "O -0.804 -1.815 -0.738", "O -1.605 1.977 -1.206", "O -2.891 -0.161 -0.036", "H 2.534 -1.013 -0.435", "H 3.779 -0.827 1.635", "H 1.946 -2.406 1.469", "H -0.410 0.462 1.326", "H 0.998 0.752 3.275", "H -0.009 -0.550 -1.680", "H 1.221 0.373 -1.921", "H -1.148 -2.532 -1.291", "H -1.602 -1.305 -0.450", "H -0.841 1.451 -1.553", "H -1.218 2.593 -0.565", "H -2.484 0.669 -0.389", "H -2.921 -0.035 0.925"], "held point 1": ["Si -1.695 -0.640 -1.126", "Si -0.766 -2.626 -0.291", "Br -1.537 -4.291 -1.663", "O 0.739 2.632 -0.737", "O -0.141 2.219 1.841", "O 0.758 -0.371 1.693", "O 2.036 0.216 -0.657", "H -1.042 -0.313 -2.419", "H -3.143 -0.875 -1.355", "H -1.520 0.483 -0.175", "H -1.229 -2.990 1.067", "H 0.707 -2.711 -0.379", "H 1.335 3.396 -0.742", "H 0.390 2.582 0.188", "H -1.109 2.195 1.890", "H 0.141 1.271 1.891", "H 1.279 -0.254 0.859", "H 1.391 -0.700 2.348", "H 1.601 1.093 -0.798", "H 1.804 -0.316 -1.433"], "intermediate 1": ["Si -1.286 0.733 -1.716", "Si -1.992 -0.959 -0.261", "Br -4.253 -0.939 -1.810", "O 1.770 -1.472 -0.264", "O 2.451 1.136 0.376", "O 0.219 1.121 2.020", "O -0.517 -1.069 0.864", "H 0.076 1.225 -1.358", "H -2.214 1.891 -1.653", "H -1.230 0.227 -3.110", "H -2.906 -0.629 0.846", "H -1.876 -2.367 -0.676", "H 2.159 -0.586 -0.067", "H 2.351 -2.115 0.172", "H 3.332 1.366 0.713", "H 2.310 1.719 -0.388", "H 0.463 1.050 2.955", "H 1.068 1.232 1.530", "H -0.293 -0.230 1.401", "H 0.368 -1.333 0.427"], "saddle 1": ["Si -0.486 1.513 1.433", "Si -0.974 -0.752 1.096", "Br -3.412 0.412 0.076", "O 2.322 -1.306 -0.093", "O 0.574 -1.560 1.558", "O -1.202 0.753 -2.431", "O 1.448 0.524 -1.738", "H -0.537 2.285 0.169", "H 0.891 1.652 1.993", "H -1.431 2.105 2.413", "H -0.974 -1.312 -0.263", "H -1.871 -1.399 2.071", "H 1.988 -0.612 -0.753", "H 2.445 -2.131 -0.592", "H 0.916 -1.439 2.460", "H 1.445 -1.466 0.787", "H -1.441 0.078 -3.085", "H -1.878 0.661 -1.723", "H 1.698 1.412 -1.439", "H 0.479 0.580 -1.939"], "the products' complex": ["Si 1.472 -1.904 -0.911", "Si -0.411 -0.992 -1.986", "Br 1.874 2.408 -1.473", "O -0.730 0.567 -1.452", "O 0.601 2.542 1.547", "O -1.181 -1.141 2.345", "O -1.403 1.054 1.019", "H 2.739 -1.326 -1.428", "H 1.391 -1.648 0.553", "H 1.500 -3.376 -1.129", "H -1.632 -1.764 -1.647", "H -0.234 -0.991 -3.462", "H 0.364 3.458 1.766", "H -0.623 1.675 1.295", "H -1.901 -1.760 2.142", "H 1.055 2.592 0.668", "H 0.037 1.202 -1.519", "H -0.369 -1.607 2.082", "H -1.229 0.834 0.045", "H -1.318 0.179 1.545"]}, "notes_on_the_results": {"doubts": ["The highest point of the climb is held point 1, and no saddle, so the barrier is only a rough one."]}, "run_times": ["search by a learned potential (OrbMol-v2) plus a model of solvation, 2 runs (12 to 20 atoms): 287 to 883 s each on 16 vCPUs (AMD EPYC).", "convergence of saddles, with the descents to their ends, by B3LYP-D4 in C-PCM water, in PySCF, 3 runs (20 atoms): 137 to 323 s each on 8 vCPUs (AMD EPYC).", "relaxation of the lowest candidates by B3LYP-D4 in C-PCM water, in PySCF, 3 runs (20 atoms): 201 to 372 s each on 8 vCPUs (AMD EPYC, Intel Xeon).", "vibrations by B3LYP-D4 in C-PCM water, in PySCF, 5 runs (20 atoms): 332 to 468 s each on 16 vCPUs (AMD EPYC, Intel Xeon).", "def2-TZVPD single points in PySCF, in four functionals in SMD water, and in ωB97M-V also in C-PCM and a vacuum, 11 runs (2 to 20 atoms): 16 to 522 s each on 4 vCPUs (AMD EPYC, Intel Xeon).", "search by a learned potential (OrbMol-v2) plus a model of solvation, 4 runs (2 to 9 atoms): 10 to 26 s each on 4 vCPUs (AMD EPYC, Intel Xeon).", "relaxation of the lowest candidates by B3LYP-D4 in C-PCM water, in PySCF, 5 runs (2 to 12 atoms): 16 to 133 s each on 4 vCPUs (AMD EPYC).", "vibrations by B3LYP-D4 in C-PCM water, in PySCF, 5 runs (2 to 12 atoms): 7 to 235 s each on 4 vCPUs (AMD EPYC, Intel Xeon)."]}